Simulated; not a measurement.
{"formula": "CsZn4P3", "space_group": "P4/mmm", "property": "elastic stiffness", "method": {"name": "r²SCAN, from the stresses under strains of about 1% with the atoms relaxed, at 0 K", "program": "dft", "known_error": "In our tests of r²SCAN on semiconductors and insulators without moments, the bulk modulus was typically 6% from the measured one (167 crystals), and the shear modulus 4%, mostly too high (57)."}, "notes": ["The constants are the independent ones, in Voigt's notation, with x along a and y in the plane of a and b.", "The first three moduli are a polycrystal's, as Hill's means of Reuss's and Voigt's bounds, and they give the sound speeds and the Debye temperature. The hydrostatic bulk modulus is a single crystal's, in the limit of zero pressure. The minimum conductivity is Cahill's estimate of what vibrations alone would carry in the same solid fully disordered, at high temperature, and isn't the crystal's.", "An elastically stable crystal can still have unstable vibrations."], "caution": "The crystal's structure or ground state is in some doubt; see the notes after the results.", "values": {"bulk_modulus_GPa": 43.6, "shear_modulus_GPa": 28.1, "young_modulus_GPa": 69.5, "poisson_ratio": 0.23, "elastically_stable": true, "elastic_constants_GPa": {"C11": 113, "C12": 16.7, "C13": 20.8, "C33": 62.3, "C44": 22.6, "C66": 25.3}, "density_g_per_cm3": 4.72, "hydrostatic_bulk_modulus_GPa": 42.2, "bulk_modulus_bounds_GPa": [42.2, 45.0], "shear_modulus_bounds_GPa": [26.9, 29.4], "universal_anisotropy_index": 0.54, "bulk_over_shear_modulus": 1.55, "young_moduli_along_x_y_z_GPa": [105, 105, 55.6], "linear_compressibilities_along_x_y_z_per_TPa": [5.76, 5.76, 12.2], "longitudinal_sound_speed_km_per_s": 4.14, "transverse_sound_speed_km_per_s": 2.44, "mean_sound_speed_km_per_s": 2.71, "debye_temperature_K": 290, "minimum_lattice_thermal_conductivity_W_per_m_K": 0.65}, "structure": {"cell": {"a": 4.056, "c": 10.421}, "sites": [["Cs", "1a", 0, 0, 0], ["Zn", "4i", 0, 0.5, 0.3491], ["P", "1b", 0, 0, 0.5], ["P", "2h", 0.5, 0.5, 0.227]], "relaxed_in": "r²SCAN", "starting_structure": "a measured one from the Crystallography Open Database"}, "ground_state": {"method": "r²SCAN", "program": "dft", "energy_above_hull_meV_per_atom": 0, "magnetic_order": "none"}, "notes_on_the_results": {"notes": ["The remaining notes are on the crystal's structure and ground state.", "Learned potentials relaxed some other structures of this formula and put them higher, and DFT didn't calculate them, so one may still be lower.", "In r²SCAN, a gap as narrow as this crystal's is often half the real one, or less."]}, "run_times": {"this_property": ["r²SCAN relaxation in a fixed cell for the elastic constants, 4 runs (8 atoms, 2,023 k-points): from 51 s (4 steps) to 2.6 min (5 steps) on 16 vCPUs (AMD EPYC), summing to 5.9 min."]}}